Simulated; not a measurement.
{"formula": "La2Au2Sn", "space_group": "Immm", "property": "orbital make-up of the electronic states", "method": {"name": "r²SCAN, with Löwdin's projections of the states", "program": "our DFT code", "known_error": "In our tests on 61 crystals, our DFT code and VASP agreed within 0.05 eV on a centre and 1 point on a share nine times in ten, but another choice of orbitals often changes a share by 10 to 60% of itself, and typically moves a centre by 0.1 eV, or by 0.3 for an early metal's d and 0.7 for a metal's p."}, "notes": ["Our DFT code projects the states on free atoms' orbitals, made orthogonal by Löwdin's method, and our own script averages over energy, so counts and shares are approximate.", "A shell's centre is the mean energy of the middle 80% of its filled states, over all its element's atoms, and its marks are the means around their 10% and 90% points. Its count includes its share of the bonds, so a formally empty shell has one too.", "Energies are from the Fermi level, and states are counted down to −12 eV, or −17 for La 5d, Sn 5s and Sn 5p. A shell may have gaps between its marks, so its centre is a mean and needn't be a level. Weight in a distant band can pull a mark far out, and the centre too.", "Densities of states are of both spins, and are converged to about 5%, except beside narrow peaks and in dips. Those at the Fermi level are averaged over about 0.1 eV, so beside a steep edge they take in its tail.", "The rest of the states lies in shells that aren't named, such as most elements' outer s, or in no orbital, as between the atoms. Most metals' empty p shells aren't projected on, so their neighbours' counts and shares take in part of that weight.", "The d shell of La is wide enough to take in part of the neighbours' states, so its weight in the filled states and at the Fermi level can be too high.", "The f shell of La is empty in the free atom, so its count is mixed in from other states, and its weight in the filled states and at the Fermi level depends much on the projection.", "These states are calculated without spin–orbit coupling, which would split Au 5d and Sn 5p."], "values": {"filled_shells": {"La 5d": {"electrons_per_atom": 2.2, "centre_eV": -2.38, "lower_mark_eV": -6.1, "upper_mark_eV": -0.2}, "La 4f": {"electrons_per_atom": 0.2, "centre_eV": -2.06, "lower_mark_eV": -5.4, "upper_mark_eV": -0.2}, "Au 5d": {"electrons_per_atom": 9.6, "centre_eV": -5.1, "lower_mark_eV": -5.9, "upper_mark_eV": -4.1}, "Sn 5s": {"electrons_per_atom": 1.5, "centre_eV": -7.36, "lower_mark_eV": -8.5, "upper_mark_eV": -3.0}, "Sn 5p": {"electrons_per_atom": 3.0, "centre_eV": -2.34, "lower_mark_eV": -5.6, "upper_mark_eV": -0.7}}, "states_at_the_fermi_level_per_eV_per_atom": 0.78, "mean_states_per_eV_per_atom_in_ranges_from_the_fermi_level": {"−1.5 to 0 eV": 0.56, "−0.3 to 0 eV": 0.8, "0 to 0.3 eV": 0.7, "0 to 1.5 eV": 0.91}, "shares_at_the_fermi_level_percent": {"La 5d": 67, "Sn 5p": 8, "La 4f": 6, "Au 5d": 3, "Sn 5s": 1, "the rest": 15}, "states_at_the_fermi_level_per_eV_per_atom_of_its_element": {"La 5d": 1.3, "La 4f": 0.11, "Au 5d": 0.062, "Sn 5s": 0.054, "Sn 5p": 0.33}}, "structure": {"cell": {"a": 4.561, "b": 6.563, "c": 8.839}, "sites": [["La", "4i", 0, 0, 0.2942], ["Au", "4g", 0, 0.2858, 0], ["Sn", "2b", 0, 0.5, 0.5]], "relaxed_in": "r²SCAN", "starting_structure": "a calculated one from the Alexandria database"}, "ground_state": {"method": "r²SCAN", "program": "our DFT code", "energy_above_hull_meV_per_atom": 52, "magnetic_order": "none"}, "notes_on_the_results": {"notes": ["Within 1.5 eV of the Fermi level the density of states, per eV and atom and averaged over about 0.1 eV, is highest (1.22) at +0.95 eV. It stays above half of that from −0.33 to +1.28 eV. Within 1.5 eV of the Fermi level it is lowest (0.30) at −0.60 eV.", "The remaining notes are on the crystal's structure and ground state.", "Another structure of this formula, one built by analogy in space group P4/mbm, lies 44 meV per atom below the crystal."]}, "run_times": {"this_property": ["Our DFT code, r²SCAN single point with density of states (5 atoms, 10×10×10 k-mesh, 18×18×18 k-mesh for the density of states): 16 s on 16 vCPUs (AMD EPYC)."]}}